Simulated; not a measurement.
{"formula": "CaLaAuIn", "space_group": "F-43m", "property": "plasma frequency and Fermi velocity", "method": {"name": "r²SCAN", "program": "The DFT code and BoltzTraP2 26.3.1", "known_error": "In our tests on 28 metals, its plasma frequencies missed the measured ones by 13% in the median and were mostly too high, most of all in the magnets Fe and FeSn, at 1.7 and 2.6 times the measured."}, "notes": ["BoltzTraP2 interpolated the bands from 72 irreducible k-points. The sums over the Fermi surface are at 300 K, without spin–orbit coupling. The plasma frequency is Drude's, unscreened. All electrons are taken to have one mean free path λ, which isn't calculated. Correlations that make electrons heavier are left out."], "values": {"plasma_frequency_eV": 4.67, "rms_fermi_velocity_1e5_m_per_s": 5.73, "resistivity_times_mean_free_path_1e-16_ohm_m2": 14.5}, "structure": {"cell": {"a": 7.61}, "sites": [["Ca", "4a", 0, 0, 0], ["La", "4b", 0.5, 0.5, 0.5], ["Au", "4c", 0.25, 0.25, 0.25], ["In", "4d", 0.75, 0.75, 0.75]], "relaxed_in": "r²SCAN", "starting_structure": "a calculated one from the Alexandria database"}, "ground_state": {"method": "r²SCAN", "program": "dft", "energy_above_hull_meV_per_atom": 51, "magnetic_order": "none"}, "notes_on_the_results": {"notes": ["On their own k-mesh, these sums have 0.70 states per eV and atom at the Fermi level."]}, "run_times": {"this_property": ["r²SCAN single point with band energies, 3 runs (4 atoms, 432 k-points): from 11 s (bands at 35 k-points) to 25 s (bands at 320 k-points) on 4 vCPUs (AMD EPYC), summing to 47 s.", "BoltzTraP2, band interpolation and Boltzmann transport, 2 runs (4 atoms, 4 bands): 10 s (72 irreducible k-points) and 12 s (35 irreducible k-points) on 4 vCPUs (AMD EPYC).", "Together these used 4.6 vCPU-minutes."]}}